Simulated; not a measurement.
{"material": "amorphous Ti₀.₉Al₀.₁O₁.₉₅ on Ge", "family": "amorphous insulators on silicon, germanium and other cubic channels", "design": {"channel": "Ge", "host": "Ti", "guest": "Al", "share": 0.1, "nitrogen": 0}, "what": "one periodic stack of amorphous Ti₀.₉Al₀.₁O₁.₉₅ and Ge(001), with two interfaces", "formula": "Al4Ti39Ge88O100", "method": "A stack is periodic, with two abrupt interfaces on Ge(001), and has no native oxide, interlayer, hydrogen or fixed charge. The insulator has just enough extra anions to take the electrons of the faces' cut bonds. The insulator was melted and quenched between the faces by the learned potential PET-MAD, with every mass set to 25 u, under restraints that keep the channel whole, its back bonds free of anions, the anions apart and the film unpolarised. Then r²SCAN relaxed it for up to about eight steps at one k-point, with the channel's inner planes held, and lined up the two sides by the potentials at their atoms. The insulator's edges are medians over 6 cells of the glass alone, which PET-MAD quenched and r²SCAN relaxed. They are from PBE0 with 1/ε∞ of exact exchange, in one snapshot of PET-MAD's zero-point and 300 K vibrations. The channel's edges are HSE06's at r²SCAN's lattice, with the valence edge raised as spin–orbit coupling raises r²SCAN's. The code is our DFT code, but for the channel's lattice and spin–orbit shift and the glass's ε∞, which are VASP's.", "check_against_measurements": {"summary": "This method failed its check, against internal photoemission from one group on 12 channels and photoemission from seven groups on silicon. Between channels, a change in the insulator's conduction edge over the channel's valence edge was 0.68 eV off (root mean square), where 0.5 was allowed and predicting no change gives 0.70. A change of insulator was 0.69 eV off for electrons, against 0.64, and 0.87 for holes, against 0.92. Without silica, both were about twice as far off as predicting no change. Against internal photoemission, the conduction edges of insulators other than silica lay 0.5 eV too low on silicon, on average, and 0.5 eV too high on germanium. Barriers for holes were 0.7 eV too high on average, and Al₂O₃'s and HfO₂'s on silicon 0.9 to 2.3 eV too high. Nine of the alloy channels weren't compared, SiGe among them. The channel's gap, which the barrier for electrons subtracts, is unchecked, as are the density, the permittivity and the bonds.", "properties": {}}, "caveats": ["The potential feels no long-range field, and it sets where the ions near the interface end up, and so the interface's dipole. Melting eight pairs again in r²SCAN moved their mean barriers by up to 0.7 eV, and the standard errors leave that out.", "A stack has a gap if r²SCAN gives it over 0.3 eV at its one k-point. The others are averaged in, and the mean is unsound if they are the majority.", "By our own rule, a cell is partly crystallised if its cations' strongest Bragg peak is over half a perfect crystal's. Glassy ones have 0.15 to 0.4 of it, and some lie between.", "The hybrid's gaps of these glasses can miss those of real films by about 2 eV either way. Silica's is 9.9 eV against a measured 8.9 (Afanas'ev and Stesmans, 2000)."], "this_stack": {"electron_barrier_ev": 1.135, "hole_barrier_ev": 3.0, "r2scan_gap_at_one_k_point_ev": 0.924}, "mean_of_all_stacks": {"electron_barrier_ev": 1.096, "hole_barrier_ev": 3.04, "percent_with_a_gap": 100.0}, "partly_crystallised": false, "strongest_bragg_peak_of_the_cations": 0.196, "mean_atom_of_the_channel_faces": {"bonds_to_insulator_anions": 2.0, "bonds_to_insulator_cations": 0.0, "bonds_along_the_face": 0.0, "share_with_under_four_bonds": 0.0}, "largest_force_left_ev_angstrom": 0.128, "quench_ps": 14.1, "structure_from_learned_potential": {"lattice_angstrom": [[11.361, 0.0, 0.0], [0.0, 11.361, 0.0], [0.0, 0.0, 32.055]], "sites_fractional": [["Ge", 0.0112, 0.0183, 0.4493], ["Ge", 0.2217, 0.2309, 0.4447], ["Ge", 0.0119, 0.5196, 0.4393], ["Ge", 0.2271, 0.7252, 0.4402], ["Ge", 0.5222, 0.0221, 0.4482], ["Ge", 0.7432, 0.2294, 0.4487], ["Ge", 0.5161, 0.5371, 0.4488], ["Ge", 0.7273, 0.7431, 0.4405], ["Ge", 0.1218, 0.373, 0.3984], ["Ge", 0.3744, 0.1271, 0.4037], ["Ge", 0.1218, 0.8809, 0.4024], ["Ge", 0.3749, 0.6232, 0.3977], ["Ge", 0.6229, 0.3774, 0.4075], ["Ge", 0.8746, 0.1217, 0.4006], ["Ge", 0.6147, 0.8787, 0.3984], ["Ge", 0.8702, 0.6312, 0.3983], ["Ge", 0.9965, 0.2482, 0.3553], ["Ge", 0.2525, 0.0004, 0.3572], ["Ge", 0.0004, 0.7547, 0.3558], ["Ge", 0.2501, 0.4961, 0.3547], ["Ge", 0.5002, 0.2535, 0.3586], ["Ge", 0.7489, 0.999, 0.3556], ["Ge", 0.4959, 0.7507, 0.354], ["Ge", 0.7465, 0.4967, 0.3573], ["Ge", 0.125, 0.125, 0.3101], ["Ge", 0.375, 0.375, 0.3101], ["Ge", 0.125, 0.625, 0.3101], ["Ge", 0.375, 0.875, 0.3101], ["Ge", 0.625, 0.125, 0.3101], ["Ge", 0.875, 0.375, 0.3101], ["Ge", 0.625, 0.625, 0.3101], ["Ge", 0.875, 0.875, 0.3101], ["Ge", 0.0, 0.0, 0.2658], ["Ge", 0.25, 0.25, 0.2658], ["Ge", 0.0, 0.5, 0.2658], ["Ge", 0.25, 0.75, 0.2658], ["Ge", 0.5, 0.0, 0.2658], ["Ge", 0.75, 0.25, 0.2658], ["Ge", 0.5, 0.5, 0.2658], ["Ge", 0.75, 0.75, 0.2658], ["Ge", 0.125, 0.375, 0.2215], ["Ge", 0.375, 0.125, 0.2215], ["Ge", 0.125, 0.875, 0.2215], ["Ge", 0.375, 0.625, 0.2215], ["Ge", 0.625, 0.375, 0.2215], ["Ge", 0.875, 0.125, 0.2215], ["Ge", 0.625, 0.875, 0.2215], ["Ge", 0.875, 0.625, 0.2215], ["Ge", 0.0, 0.25, 0.1772], ["Ge", 0.25, 0.0, 0.1772], ["Ge", 0.0, 0.75, 0.1772], ["Ge", 0.25, 0.5, 0.1772], ["Ge", 0.5, 0.25, 0.1772], ["Ge", 0.75, 0.0, 0.1772], ["Ge", 0.5, 0.75, 0.1772], ["Ge", 0.75, 0.5, 0.1772], ["Ge", 0.125, 0.125, 0.1329], ["Ge", 0.375, 0.375, 0.1329], ["Ge", 0.125, 0.625, 0.1329], ["Ge", 0.375, 0.875, 0.1329], ["Ge", 0.625, 0.125, 0.1329], ["Ge", 0.875, 0.375, 0.1329], ["Ge", 0.625, 0.625, 0.1329], ["Ge", 0.875, 0.875, 0.1329], ["Ge", 0.0049, 0.9974, 0.0915], ["Ge", 0.25, 0.2495, 0.0869], ["Ge", 0.0045, 0.4962, 0.087], ["Ge", 0.254, 0.7463, 0.0867], ["Ge", 0.4989, 0.0007, 0.0866], ["Ge", 0.7504, 0.2489, 0.0873], ["Ge", 0.5034, 0.4964, 0.0865], ["Ge", 0.7507, 0.7487, 0.0908], ["Ge", 0.1311, 0.3765, 0.0402], ["Ge", 0.3694, 0.1212, 0.041], ["Ge", 0.1272, 0.8783, 0.0464], ["Ge", 0.3784, 0.6204, 0.0414], ["Ge", 0.6263, 0.3671, 0.0399], ["Ge", 0.884, 0.1213, 0.0487], ["Ge", 0.63, 0.8718, 0.0466], ["Ge", 0.874, 0.6245, 0.0475], ["Ge", 0.0166, 0.2261, 0.002], ["Ge", 0.2214, 0.015, 0.997], ["Ge", 0.9804, 0.7711, 0.0073], ["Ge", 0.2752, 0.4814, 0.9936], ["Ge", 0.4756, 0.2611, 0.9959], ["Ge", 0.781, 0.9772, 0.0067], ["Ge", 0.5283, 0.7305, 0.002], ["Ge", 0.7405, 0.5181, 0.0005], ["Ti", 0.8743, 0.3561, 0.9161], ["O", 0.9043, 0.295, 0.769], ["O", 0.3275, 0.4462, 0.8013], ["O", 0.6545, 0.5669, 0.7016], ["O", 0.0189, 0.4719, 0.6281], ["Ti", 0.4837, 0.2695, 0.5867], ["O", 0.6043, 0.1551, 0.8611], ["O", 0.0805, 0.8938, 0.6828], ["Ti", 0.4082, 0.0491, 0.6455], ["O", 0.6759, 0.8532, 0.8133], ["Ti", 0.32, 0.0153, 0.8188], ["O", 0.7179, 0.3045, 0.815], ["Ti", 0.6663, 0.526, 0.7538], ["O", 0.5308, 0.4381, 0.773], ["O", 0.9289, 0.9126, 0.8076], ["O", 0.7549, 0.9172, 0.7229], ["O", 0.1861, 0.7615, 0.8945], ["O", 0.8782, 0.8714, 0.9845], ["O", 0.2764, 0.2995, 0.4897], ["O", 0.9538, 0.4601, 0.4851], ["Ti", 0.831, 0.9046, 0.5285], ["Ti", 0.9521, 0.0137, 0.8495], ["Al", 0.4276, 0.5659, 0.7825], ["Ti", 0.3593, 0.3386, 0.8452], ["O", 0.335, 0.3408, 0.5794], ["O", 0.7765, 0.7748, 0.559], ["O", 0.1192, 0.1253, 0.9806], ["O", 0.7715, 0.8364, 0.4805], ["O", 0.7821, 0.4041, 0.6562], ["O", 0.2172, 0.5239, 0.5331], ["O", 0.9442, 0.3165, 0.8646], ["O", 0.3782, 0.371, 0.9766], ["O", 0.7266, 0.2713, 0.9112], ["O", 0.0559, 0.976, 0.8909], ["O", 0.3567, 0.6869, 0.8103], ["Ti", 0.5761, 0.086, 0.537], ["O", 0.5002, 0.8055, 0.9564], ["O", 0.3647, 0.3146, 0.7251], ["Ti", 0.7387, 0.2015, 0.7638], ["O", 0.8744, 0.7269, 0.7614], ["O", 0.6711, 0.5941, 0.6152], ["O", 0.5466, 0.2399, 0.5336], ["O", 0.8103, 0.5264, 0.7858], ["O", 0.3629, 0.9335, 0.61], ["O", 0.3917, 0.2129, 0.8103], ["O", 0.8099, 0.4974, 0.9502], ["Ti", 0.2081, 0.713, 0.8355], ["O", 0.4612, 0.4625, 0.6622], ["O", 0.5778, 0.1829, 0.7513], ["O", 0.4608, 0.9426, 0.8084], ["O", 0.7268, 0.0708, 0.6378], ["Ti", 0.7604, 0.7313, 0.6119], ["O", 0.5648, 0.65, 0.7822], ["O", 0.0728, 0.3163, 0.5433], ["O", 0.9063, 0.7544, 0.6354], ["O", 0.7315, 0.0602, 0.9642], ["O", 0.2325, 0.8828, 0.8334], ["Ti", 0.5141, 0.7863, 0.8156], ["O", 0.925, 0.9403, 0.5788], ["O", 0.8575, 0.4366, 0.5675], ["O", 0.7343, 0.0302, 0.548], ["O", 0.0264, 0.4611, 0.9149], ["Ti", 0.6288, 0.4807, 0.6486], ["O", 0.3481, 0.5729, 0.7344], ["O", 0.6713, 0.8349, 0.6408], ["O", 0.4452, 0.5341, 0.4977], ["O", 0.227, 0.5491, 0.9484], ["O", 0.9368, 0.5031, 0.7154], ["Ti", 0.0109, 0.8748, 0.6302], ["Ti", 0.8978, 0.3687, 0.6173], ["Al", 0.5843, 0.8134, 0.9114], ["O", 0.1428, 0.822, 0.6047], ["O", 0.2976, 0.7464, 0.4887], ["Al", 0.9418, 0.1327, 0.6873], ["O", 0.8071, 0.0406, 0.8725], ["O", 0.1264, 0.5559, 0.7446], ["O", 0.7734, 0.464, 0.8702], ["Ti", 0.2328, 0.4374, 0.7477], ["O", 0.5935, 0.3571, 0.6099], ["O", 0.2806, 0.0379, 0.6818], ["Ti", 0.0904, 0.4233, 0.865], ["Ti", 0.0907, 0.1696, 0.7739], ["O", 0.2033, 0.4151, 0.6857], ["O", 0.2183, 0.3255, 0.8708], ["O", 0.9479, 0.6625, 0.8944], ["O", 0.1732, 0.5654, 0.8638], ["O", 0.0058, 0.4811, 0.8156], ["O", 0.5064, 0.0981, 0.5894], ["O", 0.9503, 0.0391, 0.6447], ["O", 0.2985, 0.0572, 0.8718], ["Ti", 0.8594, 0.3603, 0.7106], ["Ti", 0.671, 0.0176, 0.8426], ["O", 0.079, 0.6995, 0.8032], ["O", 0.7497, 0.0641, 0.7931], ["Ti", 0.3546, 0.3562, 0.6691], ["Ti", 0.2059, 0.9328, 0.8951], ["Ti", 0.8424, 0.074, 0.5992], ["O", 0.7125, 0.3679, 0.734], ["O", 0.521, 0.0006, 0.6803], ["Ti", 0.644, 0.118, 0.9228], ["O", 0.5014, 0.3744, 0.8664], ["O", 0.4028, 0.2204, 0.6438], ["Ti", 0.4722, 0.2853, 0.766], ["Ti", 0.3353, 0.6269, 0.5247], ["O", 0.116, 0.6248, 0.4562], ["O", 0.8089, 0.1654, 0.714], ["O", 0.2186, 0.0649, 0.7735], ["Ti", 0.8036, 0.8659, 0.7743], ["O", 0.9641, 0.2823, 0.6728], ["O", 0.6253, 0.6145, 0.9863], ["O", 0.5032, 0.7637, 0.8683], ["O", 0.1509, 0.316, 0.7696], ["Ti", 0.9757, 0.6036, 0.7741], ["O", 0.4871, 0.9921, 0.5011], ["O", 0.8195, 0.2585, 0.4951], ["O", 0.0548, 0.6988, 0.9677], ["O", 0.6084, 0.9634, 0.8983], ["O", 0.2548, 0.9477, 0.9497], ["O", 0.3477, 0.7442, 0.6659], ["O", 0.7075, 0.721, 0.9086], ["Ti", 0.2236, 0.3655, 0.5384], ["Ti", 0.9221, 0.3533, 0.5254], ["O", 0.1159, 0.1288, 0.4639], ["Ti", 0.179, 0.9696, 0.7167], ["O", 0.957, 0.9679, 0.4966], ["Ti", 0.6744, 0.9597, 0.6748], ["Ti", 0.0709, 0.5156, 0.6783], ["O", 0.2433, 0.8305, 0.7382], ["Ti", 0.862, 0.3912, 0.8167], ["O", 0.1381, 0.6543, 0.6723], ["O", 0.6409, 0.1177, 0.4662], ["Ti", 0.8069, 0.605, 0.9019], ["Ti", 0.2985, 0.7911, 0.6137], ["Al", 0.6464, 0.316, 0.8644], ["O", 0.0449, 0.092, 0.7256], ["O", 0.5227, 0.183, 0.951], ["O", 0.0252, 0.1345, 0.8225], ["O", 0.8902, 0.2223, 0.589], ["O", 0.6333, 0.634, 0.4619], ["O", 0.9341, 0.2724, 0.9583], ["Ti", 0.2607, 0.6958, 0.7089], ["O", 0.3635, 0.6947, 0.5745], ["Ti", 0.1049, 0.6294, 0.92]]}, "structure_after_r2scan": {"lattice_angstrom": [[11.361, 0.0, 0.0], [0.0, 11.361, 0.0], [0.0, 0.0, 32.055]], "sites_fractional": [["Ge", 0.0189, 0.0207, 0.4459], ["Ge", 0.2242, 0.233, 0.4406], ["Ge", 0.0144, 0.5243, 0.4368], ["Ge", 0.232, 0.7253, 0.4367], ["Ge", 0.5273, 0.0252, 0.4459], ["Ge", 0.7479, 0.2308, 0.4459], ["Ge", 0.5219, 0.5389, 0.4461], ["Ge", 0.7302, 0.7465, 0.4386], ["Ge", 0.1205, 0.3742, 0.3969], ["Ge", 0.3784, 0.129, 0.4021], ["Ge", 0.1262, 0.8813, 0.4008], ["Ge", 0.3788, 0.6224, 0.3959], ["Ge", 0.6269, 0.3788, 0.4067], ["Ge", 0.8776, 0.1223, 0.3993], ["Ge", 0.6172, 0.8803, 0.3972], ["Ge", 0.8726, 0.6347, 0.3971], ["Ge", 0.997, 0.2486, 0.3536], ["Ge", 0.2548, 0.0016, 0.3558], ["Ge", 0.0028, 0.7562, 0.3544], ["Ge", 0.2507, 0.4965, 0.3536], ["Ge", 0.5034, 0.2555, 0.3572], ["Ge", 0.7506, 0.0003, 0.3544], ["Ge", 0.4979, 0.7523, 0.3528], ["Ge", 0.7486, 0.4991, 0.3563], ["Ge", 0.125, 0.125, 0.3101], ["Ge", 0.375, 0.375, 0.3101], ["Ge", 0.125, 0.625, 0.3101], ["Ge", 0.375, 0.875, 0.3101], ["Ge", 0.625, 0.125, 0.3101], ["Ge", 0.875, 0.375, 0.3101], ["Ge", 0.625, 0.625, 0.3101], ["Ge", 0.875, 0.875, 0.3101], ["Ge", 0.0, 0.0, 0.2658], ["Ge", 0.25, 0.25, 0.2658], ["Ge", 0.0, 0.5, 0.2658], ["Ge", 0.25, 0.75, 0.2658], ["Ge", 0.5, 0.0, 0.2658], ["Ge", 0.75, 0.25, 0.2658], ["Ge", 0.5, 0.5, 0.2658], ["Ge", 0.75, 0.75, 0.2658], ["Ge", 0.125, 0.375, 0.2215], ["Ge", 0.375, 0.125, 0.2215], ["Ge", 0.125, 0.875, 0.2215], ["Ge", 0.375, 0.625, 0.2215], ["Ge", 0.625, 0.375, 0.2215], ["Ge", 0.875, 0.125, 0.2215], ["Ge", 0.625, 0.875, 0.2215], ["Ge", 0.875, 0.625, 0.2215], ["Ge", 0.0, 0.25, 0.1772], ["Ge", 0.25, 0.0, 0.1772], ["Ge", 0.0, 0.75, 0.1772], ["Ge", 0.25, 0.5, 0.1772], ["Ge", 0.5, 0.25, 0.1772], ["Ge", 0.75, 0.0, 0.1772], ["Ge", 0.5, 0.75, 0.1772], ["Ge", 0.75, 0.5, 0.1772], ["Ge", 0.125, 0.125, 0.1329], ["Ge", 0.375, 0.375, 0.1329], ["Ge", 0.125, 0.625, 0.1329], ["Ge", 0.375, 0.875, 0.1329], ["Ge", 0.625, 0.125, 0.1329], ["Ge", 0.875, 0.375, 0.1329], ["Ge", 0.625, 0.625, 0.1329], ["Ge", 0.875, 0.875, 0.1329], ["Ge", 0.0034, 0.9989, 0.0913], ["Ge", 0.2482, 0.2497, 0.0866], ["Ge", 0.0034, 0.4972, 0.0875], ["Ge", 0.253, 0.7469, 0.0873], ["Ge", 0.4982, 0.0004, 0.0868], ["Ge", 0.7492, 0.2485, 0.0879], ["Ge", 0.5021, 0.4966, 0.0865], ["Ge", 0.749, 0.7501, 0.0907], ["Ge", 0.1267, 0.3762, 0.0396], ["Ge", 0.3669, 0.1193, 0.0404], ["Ge", 0.1256, 0.8781, 0.0463], ["Ge", 0.3748, 0.6198, 0.0411], ["Ge", 0.6247, 0.365, 0.0398], ["Ge", 0.8797, 0.1207, 0.0479], ["Ge", 0.6275, 0.8717, 0.0452], ["Ge", 0.8724, 0.6244, 0.0475], ["Ge", 0.01, 0.2275, 0.0014], ["Ge", 0.2141, 0.0174, 0.9965], ["Ge", 0.9802, 0.7693, 0.0078], ["Ge", 0.2748, 0.477, 0.994], ["Ge", 0.4749, 0.2579, 0.9963], ["Ge", 0.7816, 0.974, 0.0057], ["Ge", 0.5247, 0.7279, 0.002], ["Ge", 0.7361, 0.5182, 0.0021], ["Ti", 0.8604, 0.3553, 0.916], ["O", 0.8846, 0.3015, 0.7695], ["O", 0.3184, 0.4421, 0.7982], ["O", 0.6532, 0.5661, 0.6988], ["O", 0.0145, 0.4727, 0.6287], ["Ti", 0.488, 0.272, 0.5815], ["O", 0.5838, 0.1419, 0.8607], ["O", 0.1107, 0.8999, 0.674], ["Ti", 0.4157, 0.0561, 0.6423], ["O", 0.6746, 0.8431, 0.8107], ["Ti", 0.3236, 0.0078, 0.8204], ["O", 0.7013, 0.3075, 0.8163], ["Ti", 0.6591, 0.5215, 0.7509], ["O", 0.5212, 0.4371, 0.7703], ["O", 0.9211, 0.9138, 0.8043], ["O", 0.7558, 0.9163, 0.7201], ["O", 0.1869, 0.7568, 0.8937], ["O", 0.8806, 0.8699, 0.9837], ["O", 0.2807, 0.3099, 0.484], ["O", 0.9508, 0.4762, 0.4839], ["Ti", 0.842, 0.9059, 0.525], ["Ti", 0.9385, 0.0121, 0.8474], ["Al", 0.4182, 0.5631, 0.7799], ["Ti", 0.3439, 0.3351, 0.8424], ["O", 0.339, 0.3364, 0.5726], ["O", 0.8002, 0.77, 0.5557], ["O", 0.1134, 0.1278, 0.9799], ["O", 0.7701, 0.8424, 0.4792], ["O", 0.7782, 0.398, 0.6542], ["O", 0.2252, 0.53, 0.5308], ["O", 0.9315, 0.3137, 0.8645], ["O", 0.378, 0.3675, 0.9768], ["O", 0.7132, 0.2714, 0.9076], ["O", 0.047, 0.9677, 0.8866], ["O", 0.3537, 0.6799, 0.8111], ["Ti", 0.5861, 0.0867, 0.534], ["O", 0.4938, 0.7957, 0.9551], ["O", 0.3604, 0.3122, 0.722], ["Ti", 0.7338, 0.2023, 0.7636], ["O", 0.8723, 0.7235, 0.7587], ["O", 0.683, 0.5984, 0.6138], ["O", 0.5561, 0.2407, 0.5295], ["O", 0.7982, 0.5269, 0.7845], ["O", 0.3547, 0.9477, 0.6075], ["O", 0.385, 0.2109, 0.8081], ["O", 0.806, 0.4957, 0.9517], ["Ti", 0.2043, 0.7048, 0.8355], ["O", 0.463, 0.4638, 0.6611], ["O", 0.5721, 0.1824, 0.7487], ["O", 0.4729, 0.9411, 0.8149], ["O", 0.7293, 0.0842, 0.6361], ["Ti", 0.7758, 0.7326, 0.6083], ["O", 0.5554, 0.6479, 0.7783], ["O", 0.0761, 0.3221, 0.5378], ["O", 0.9196, 0.7535, 0.6338], ["O", 0.7328, 0.0538, 0.9618], ["O", 0.2381, 0.8761, 0.833], ["Ti", 0.5146, 0.7753, 0.8153], ["O", 0.9387, 0.9441, 0.5768], ["O", 0.8572, 0.4305, 0.5664], ["O", 0.7446, 0.0296, 0.5468], ["O", 0.0177, 0.4604, 0.9149], ["Ti", 0.6329, 0.4829, 0.6454], ["O", 0.3362, 0.5748, 0.7326], ["O", 0.69, 0.8467, 0.6336], ["O", 0.4513, 0.5342, 0.4952], ["O", 0.2254, 0.5407, 0.9479], ["O", 0.9248, 0.5026, 0.7135], ["Ti", 0.0205, 0.8738, 0.625], ["Ti", 0.8978, 0.3662, 0.6161], ["Al", 0.5836, 0.8036, 0.9116], ["O", 0.1471, 0.8103, 0.5974], ["O", 0.3039, 0.7484, 0.485], ["Al", 0.9416, 0.1276, 0.6877], ["O", 0.7923, 0.0349, 0.8701], ["O", 0.1101, 0.5326, 0.7456], ["O", 0.7859, 0.4806, 0.8704], ["Ti", 0.2261, 0.4277, 0.7449], ["O", 0.5914, 0.3678, 0.6045], ["O", 0.2964, 0.0538, 0.6824], ["Ti", 0.0774, 0.4194, 0.865], ["Ti", 0.0971, 0.1541, 0.7738], ["O", 0.2025, 0.4189, 0.683], ["O", 0.2027, 0.3177, 0.8674], ["O", 0.955, 0.6703, 0.8949], ["O", 0.1672, 0.5594, 0.8628], ["O", 0.9928, 0.4805, 0.8163], ["O", 0.5154, 0.1011, 0.5861], ["O", 0.9451, 0.0284, 0.6463], ["O", 0.2903, 0.0556, 0.8714], ["Ti", 0.8548, 0.3567, 0.7108], ["Ti", 0.6522, 0.0055, 0.8401], ["O", 0.0784, 0.6929, 0.801], ["O", 0.7316, 0.0647, 0.7932], ["Ti", 0.3559, 0.3587, 0.6663], ["Ti", 0.1975, 0.9284, 0.894], ["Ti", 0.8483, 0.0725, 0.5983], ["O", 0.7018, 0.3644, 0.7314], ["O", 0.5283, 0.995, 0.675], ["Ti", 0.6396, 0.1076, 0.9218], ["O", 0.4836, 0.3687, 0.8655], ["O", 0.4096, 0.2267, 0.6396], ["Ti", 0.4665, 0.2829, 0.7637], ["Ti", 0.3444, 0.6316, 0.5208], ["O", 0.1214, 0.6261, 0.4535], ["O", 0.8096, 0.1587, 0.7155], ["O", 0.2246, 0.0547, 0.7738], ["Ti", 0.8, 0.8592, 0.7713], ["O", 0.9609, 0.2784, 0.6743], ["O", 0.6211, 0.6118, 0.9867], ["O", 0.5167, 0.7412, 0.8672], ["O", 0.1484, 0.3023, 0.767], ["Ti", 0.9699, 0.597, 0.7735], ["O", 0.495, 0.9943, 0.4993], ["O", 0.8284, 0.2618, 0.4917], ["O", 0.0566, 0.6941, 0.9689], ["O", 0.6007, 0.9537, 0.898], ["O", 0.2411, 0.9477, 0.9486], ["O", 0.3482, 0.739, 0.6579], ["O", 0.7164, 0.7268, 0.9124], ["Ti", 0.228, 0.3712, 0.5328], ["Ti", 0.9259, 0.362, 0.5213], ["O", 0.1225, 0.1302, 0.4617], ["Ti", 0.1934, 0.973, 0.7128], ["O", 0.9657, 0.9665, 0.4934], ["Ti", 0.6833, 0.9645, 0.6708], ["Ti", 0.0651, 0.5166, 0.6793], ["O", 0.2618, 0.8356, 0.7341], ["Ti", 0.8443, 0.3974, 0.8197], ["O", 0.129, 0.6585, 0.6776], ["O", 0.6488, 0.1173, 0.4639], ["Ti", 0.816, 0.6106, 0.9054], ["Ti", 0.3038, 0.7977, 0.6068], ["Al", 0.6189, 0.2944, 0.8628], ["O", 0.0513, 0.0846, 0.7239], ["O", 0.5229, 0.1759, 0.9515], ["O", 0.0145, 0.1313, 0.8202], ["O", 0.9036, 0.2173, 0.5902], ["O", 0.6364, 0.6377, 0.4598], ["O", 0.9229, 0.2704, 0.9576], ["Ti", 0.2677, 0.7024, 0.7036], ["O", 0.3801, 0.7066, 0.569], ["Ti", 0.1052, 0.626, 0.9207]]}, "definitions": "The barrier for holes is the channel's valence edge less the insulator's, and that for electrons is the insulator's conduction edge less the channel's. By our own rule, the glass's valence edge passes over one filled level for every 20 anions, which in oxides usually puts it 0.2 to 0.7 eV under the highest, and with nitrogen can put it further. Its conduction edge passes over up to as many empty levels that are spread over fewer than ten atoms.", "run_times": ["r²SCAN and HSE06 on the channel's crystal in our DFT code (8 atoms): 44 s on 16 vCPUs (Intel Xeon).", "melt, quench and vibrations of the glass with PET-MAD, 6 runs (106 atoms): 2,330 to 3,290 s each on 4 vCPUs (AMD EPYC).", "r²SCAN relaxation of the glass in our DFT code, 6 runs (106 atoms): 191 to 702 s each on 16 vCPUs (AMD EPYC, Intel Xeon).", "levels of the glass in our DFT code, once with HSE06 and twice with dielectric-dependent PBE0, 6 runs (106 atoms): 245 to 395 s each on 16 vCPUs (AMD EPYC).", "melt and quench of the insulator on the channel with PET-MAD, 10 runs (231 atoms): 935 to 1,271 s each on 16 vCPUs (AMD EPYC).", "r²SCAN relaxation of the stack in our DFT code, 10 runs (231 atoms): 268 to 1,085 s each on 16 vCPUs (AMD EPYC, Intel Xeon)."]}